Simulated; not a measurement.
{"formula": "W2MoS6", "space_group": "P-6m2", "property": "second-order optical susceptibility", "method": {"name": "r²SCAN perturbation theory to third order, for the electrons at low frequency with the ions held, on the structure from r²SCAN+rVV10", "program": "The DFT code, with our own scripts for the figures over directions", "known_error": "In our tests on CdTe, ZnGeP₂, GaAs and ZnO, whose gaps in r²SCAN are under 1.5 eV, the largest entries were 1.2, 1.2, 1.35 and 3.2 times those measured with infrared light (ZnO's by Zu et al., arXiv:2304.14532), and a smaller entry was far rougher."}, "notes": ["The response has local fields but no excitons, and keeps r²SCAN's own gap, which is about 1.3 eV on its k-mesh, though a mesh can miss the band edges.", "d is half of χ⁽²⁾, in Voigt's notation with x along a and z along c. Symmetry, and Kleinman's at low frequency, gives the entries that aren't listed, and all change sign in the inverted crystal.", "A powder's d is Kurtz and Perry's root mean square over orientations, which ignores phase matching. The largest d is a size, without its sign.", "Miller's ratio is the powder's d over the cube of the mean linear susceptibility.", "A direction in square brackets is a lattice vector's.", "The values leave out spin–orbit coupling."], "caution": "The crystal's structure or ground state is in some doubt; see the notes after the results.", "structure": {"cell": {"a": 3.17, "c": 19.291}, "sites": [["W", "2g", 0, 0, 0.3231], ["Mo", "1c", "1/3", "2/3", 0], ["S", "2g", 0, 0, 0.0807], ["S", "2h", "1/3", "2/3", 0.2421], ["S", "2h", "1/3", "2/3", 0.4041]], "relaxed_in": "r²SCAN+rVV10", "starting_structure": "a calculated one from the Alexandria database"}, "values": {"powder_d_pm_per_V": 8.82, "largest_d_with_pump_and_harmonic_polarised_alike_pm_per_V": 12.8, "light_polarised_for_that_d": "along [1 −1 0]", "d_pm_per_V": {"d22": -12.8}, "refractive_indices_for_light_polarised": {"across c": 3.647, "along c": 2.21}, "miller_ratio_pm_per_V": 0.01}, "ground_state": {"method": "r²SCAN+rVV10", "program": "dft", "energy_above_hull_meV_per_atom": 8, "magnetic_order": "none"}, "notes_on_the_results": {"notes": ["The remaining notes are on the crystal's structure and ground state.", "In a separate calculation of its elastic constants at 0 K, a strain lowered the structure's energy, so it came out mechanically unstable. These values are for it undistorted.", "At its size, the gap in r²SCAN+rVV10 is typically 20 to 40% too narrow, by our tests, and can be under half the real one."]}, "run_times": {"this_property": ["r²SCAN DFPT Raman tensors and χ⁽²⁾ with their ground state (9 atoms, 98 k-points, 288-point k-mesh for the density and further k-points of its own for the field's response): 99 s on 16 vCPUs (Intel Xeon)."]}}